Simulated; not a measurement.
{"formula": "Zr2CoGa2", "space_group": "C2/m", "property": "electric field gradients and quadrupole couplings", "method": {"name": "r²SCAN", "program": "dft", "known_error": "In our tests on 74 crystals, none a known magnet or with a U, 83 quadrupole couplings lay typically 10% from the measured ones, but small ones can be far off, and in four salts with nearly degenerate d orbitals Fe's Mössbauer splittings were mostly 1.6 to 3 times too large."}, "notes": ["The gradients are for atoms at rest. Vzz is the tensor's principal value of largest size. A coupling is the size of eQVzz/h, for the isotope's tabulated quadrupole moment Q (Stone, IAEA, INDC(NDS)-0833, 2021). A site's number counts its element's sites in the structure's order.", "The gradients are those of the magnetic state, whose order, uneven filling of the orbitals or slight distortion can give a site a gradient or an asymmetry that the structure's symmetry forbids. Where it makes a site's atoms differ, the largest is given. An NQR line leaves out the hyperfine field of that order, which would split it.", "The remaining notes are on the crystal's structure and ground state.", "r²SCAN puts the magnetic metals Cr, Fe and Co too low in energy beside many of their compounds, so one that has been made can seem unstable, most of all where that element is among its competing phases."], "caution": "Some of these results are doubtful; see the notes after them.", "values": {"sites": {"Zr1": {"Vzz_1e21_V_per_m2": -5.48, "asymmetry": 0.34, "isotope": "91Zr", "quadrupole_coupling_size_MHz": 23.3, "highest_NQR_line_MHz": 6.85}, "Zr2": {"Vzz_1e21_V_per_m2": 1.72, "asymmetry": 0.84, "isotope": "91Zr", "quadrupole_coupling_size_MHz": 7.3, "highest_NQR_line_MHz": 1.98}, "Co": {"Vzz_1e21_V_per_m2": 3.93, "asymmetry": 0.08, "isotope": "59Co", "quadrupole_coupling_size_MHz": 39.9, "highest_NQR_line_MHz": 8.55}, "Ga1": {"Vzz_1e21_V_per_m2": 7.36, "asymmetry": 0.34, "Vzz_axis": "at 75° to its shortest bond (to Co)", "isotope": "69Ga", "quadrupole_coupling_size_MHz": 30.4, "highest_NQR_line_MHz": 15.5}, "Ga2": {"Vzz_1e21_V_per_m2": 2.96, "asymmetry": 0.9, "Vzz_axis": "at 61° to its shortest bond (to Co)", "isotope": "69Ga", "quadrupole_coupling_size_MHz": 12.2, "highest_NQR_line_MHz": 6.9}}}, "structure": {"cell": {"a": 9.976, "b": 3.932, "c": 9.795, "beta": 115.97}, "sites": [["Zr", "4i", 0.0021, 0, 0.1746], ["Zr", "4i", 0.1877, 0, 0.622], ["Co", "4i", 0.2824, 0, 0.1736], ["Ga", "4i", 0.3488, 0, 0.9477], ["Ga", "4i", 0.468, 0, 0.6111]], "relaxed_in": "r²SCAN", "starting_structure": "a calculated one from the Alexandria database"}, "ground_state": {"method": "r²SCAN", "program": "dft", "energy_above_hull_meV_per_atom": 60, "magnetic_order": "antiferromagnetic"}, "notes_on_the_results": {"notes": ["By Löwdin's projections, Ga1's p orbital along the axis of Vzz holds 0.78 electrons, and the two across it 0.92 each on average; Ga2's p orbital along the axis of Vzz holds 0.81 electrons, and the two across it 0.93 each on average. These counts move charge from anions to cations, so they compare only between sites with like neighbours, and to about 0.03 electron. In our tests an imbalance of under 0.2 electron followed the gradient poorly.", "At Zr1, Zr2 and Co, a coarser mesh of k-points may change the gradient by up to a quarter, or by 0.04 × 10²¹ V/m² where it is small.", "Where the asymmetry is near 1, Vzz's sign and axis say little.", "The remaining notes are on the crystal's structure and ground state.", "Only some starts reach its moments, and DFT often gives such a metal moments that the real one lacks, so this one's may not be real."]}, "run_times": {"this_property": ["r²SCAN single point with electric field gradients, 2 runs (20 atoms, spin-polarised): 1.7 min (300 k-points) and 3.7 min (576 k-points) on 16 vCPUs (AMD EPYC).", "r²SCAN single point (20 atoms, 400 k-points, spin-polarised): 3.7 min on 16 vCPUs (AMD EPYC).", "Together these used 2.4 vCPU-hours."]}}